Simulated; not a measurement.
{"formula": "MgGa5O8", "space_group": "F-43m", "property": "electric field gradients and quadrupole couplings", "method": {"name": "r²SCAN", "program": "dft", "known_error": "In our tests on 74 crystals, 83 quadrupole couplings of various elements lay typically 10% from the measured ones, and within 25% four times in five, though small ones can be far off."}, "notes": ["The gradients are for atoms at rest. Vzz is the tensor's principal value of largest size. A coupling is the size of eQVzz/h, for the isotope's tabulated quadrupole moment Q (Stone, IAEA, INDC(NDS)-0833, 2021). A site's number counts its element's sites in the structure's order."], "caution": "Some of these results are doubtful; see the notes after them.", "structure": {"cell": {"a": 8.416}, "sites": [["Mg", "4a", 0, 0, 0], ["Ga", "4c", 0.25, 0.25, 0.25], ["Ga", "16e", 0.6265, 0.6265, 0.6265], ["O", "16e", 0.386, 0.386, 0.386], ["O", "16e", 0.8632, 0.8632, 0.8632]], "relaxed_in": "r²SCAN", "starting_structure": "a calculated one from the Alexandria database"}, "values": {"sites": {"Mg": {"Vzz_1e21_V_per_m2": 0.0}, "Ga1": {"Vzz_1e21_V_per_m2": 0.0}, "Ga2": {"Vzz_1e21_V_per_m2": -2.02, "asymmetry": 0.0, "Vzz_axis": "along ⟨111⟩", "isotope": "69Ga", "quadrupole_coupling_size_MHz": 8.36, "highest_NQR_line_MHz": 4.18}, "O1": {"Vzz_1e21_V_per_m2": 3.51, "asymmetry": 0.0, "isotope": "17O", "quadrupole_coupling_size_MHz": 2.17, "highest_NQR_line_MHz": 0.652}, "O2": {"Vzz_1e21_V_per_m2": -1.67, "asymmetry": 0.0, "isotope": "17O", "quadrupole_coupling_size_MHz": 1.03, "highest_NQR_line_MHz": 0.309}}}, "ground_state": {"method": "r²SCAN", "program": "dft", "energy_above_hull_meV_per_atom": 117, "magnetic_order": "none"}, "notes_on_the_results": {"notes": ["By Löwdin's projections, Ga2's p orbital along the axis of Vzz holds 0.44 electrons, and the two across it 0.43 each on average. These counts move charge from anions to cations, so they compare only between sites with like neighbours, and to about 0.03 electron. In our tests an imbalance of under 0.2 electron followed the gradient poorly.", "At O1 and O2, a coarser mesh of k-points may change the gradient by up to a quarter, or by 0.04 × 10²¹ V/m² where it is small.", "The remaining notes are on the crystal's structure and ground state.", "The ground state's Fermi level lies about 2.5 eV above a gap of about 2.8 eV, with 1 electron between them for every 14 atoms, and about 0.7 eV below a gap of about 0.4 eV, with 1 hole between them for every 14 atoms."]}, "run_times": {"this_property": ["r²SCAN single point with electric field gradients, 2 runs (14 atoms): 10 s (9×9×9 k-mesh) and 15 s (11×11×11 k-mesh) on 4 vCPUs (AMD EPYC).", "r²SCAN single point (14 atoms, 9×9×9 k-mesh): 15 s on 4 vCPUs (AMD EPYC).", "Together these used 2.7 vCPU-minutes."]}}